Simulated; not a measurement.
{"material": "amorphous Sn₇₆Mg₁₈Ga₆ oxide", "nominal_atomic_percent": {"Ga": 2.15, "Mg": 6.45, "O": 64.16, "Sn": 27.24}, "how_its_cells_were_made": "The learned potential PET-MAD-S 1.6 cooled 6 melts of about 99 atoms (starting temperature 3200 to 3500 K) at 72 to 210 K/ps, with its pressure corrected to DFT's, to 45% of their starting temperature, and then to 300 K in a few ps. VASP, in r²SCAN+rVV10 without spin, then relaxed each glass's atoms and volume at 0 K. Springs kept the hot anions from pairing. So fast a quench leaves more disorder than a real glass has, and the composition may really crystallise or unmix.", "cell": "Number 3 of 6. One cell's values scatter about the glass's.", "atoms_in_the_cell": {"Ga": 2, "Mg": 6, "O": 63, "Sn": 27}, "structure": {"method": "A learned potential's quench, last relaxed in r²SCAN+rVV10 by our DFT code.", "cubic_cell_side_angstrom": 10.732, "positions_angstrom": {"Ga": [[8.73, 4.67, 0.63], [9.97, 2.92, 2.61]], "Mg": [[5.68, 6.98, 4.08], [7.02, 7.72, 8.73], [0.42, 6.44, 6.26], [7.38, 1.85, 4.83], [3.76, 1.67, 5.51], [4.25, 1.31, 9.89]], "O": [[9.52, 6.89, 4.52], [9.04, 6.51, 0.25], [4.72, 4.76, 7.71], [7.35, 3.57, 7.14], [6.72, 5.07, 0.54], [3.38, 9.04, 10.15], [7.76, 0.79, 6.47], [9.06, 4.64, 2.52], [3.07, 2.28, 3.75], [6.06, 8.65, 2.29], [10.3, 2.94, 7.48], [4.54, 10.58, 5.57], [0.64, 3.62, 3.63], [1.93, 6.26, 3.23], [6.81, 3.78, 4.05], [4.07, 5.9, 10.24], [5.29, 2.57, 1.72], [2.82, 2.43, 7.01], [1.24, 8.15, 5.46], [7.22, 5.8, 8.59], [0.32, 1.36, 2.15], [4.17, 10.48, 2.46], [6.69, 5.97, 5.46], [4.49, 7.89, 7.92], [9.46, 9.15, 6.1], [1.55, 9.98, 1.46], [5.66, 2.81, 9.43], [9.36, 4.71, 5.84], [6.82, 8.64, 4.76], [2.49, 0.49, 8.87], [0.94, 1.33, 5.72], [5.6, 0.14, 0.21], [5.07, 0.57, 8.24], [10.47, 9.24, 10.73], [7.99, 2.69, 1.25], [10.36, 3.45, 0.73], [0.29, 1.36, 9.98], [1.51, 6.65, 10.56], [6.22, 7.96, 10.55], [8.59, 0.31, 0.95], [9.19, 2.36, 4.24], [8.66, 3.76, 9.67], [6.77, 0.56, 3.45], [2.18, 6.21, 7.58], [4.27, 8.17, 4.55], [2.33, 4.19, 1.53], [5.57, 2.32, 5.96], [2.82, 1.54, 0.64], [3.39, 7.92, 1.89], [10.2, 6.11, 8.11], [1.24, 8.48, 8.73], [8.84, 8.48, 8.86], [1.31, 4.58, 5.8], [8.84, 8.57, 2.24], [1.88, 3.47, 9.08], [10.73, 10.68, 7.63], [6.86, 9.19, 7.52], [3.83, 4.56, 5.31], [7.01, 6.23, 2.8], [8.07, 0.95, 9.01], [2.04, 10.15, 4.08], [4.35, 5.35, 2.72], [10.07, 10.08, 3.82]], "Sn": [[8.68, 10.14, 7.69], [8.71, 8.65, 4.31], [10.62, 3.09, 5.45], [10.38, 7.46, 9.64], [5.0, 9.62, 7.24], [8.3, 5.35, 4.24], [6.58, 1.81, 7.8], [1.52, 10.02, 10.1], [2.46, 8.15, 3.82], [5.72, 4.81, 9.48], [1.13, 1.68, 7.94], [2.4, 0.8, 2.54], [5.75, 4.32, 5.97], [2.53, 4.29, 3.75], [5.42, 9.83, 3.92], [8.88, 4.63, 7.88], [10.2, 10.16, 1.8], [2.91, 7.3, 9.05], [4.75, 9.14, 0.86], [6.68, 1.15, 1.54], [0.5, 10.09, 5.58], [9.12, 1.9, 10.42], [1.48, 2.95, 0.2], [2.86, 6.1, 1.27], [5.98, 4.29, 2.27], [2.76, 4.39, 7.24], [7.49, 7.48, 1.26]]}}, "density": {"method": "The volume that VASP's r²SCAN+rVV10 gave after the learned potential's quench.", "known_error": "It was 4% from the measured density (root mean square) in 45 oxide glasses and dense films.", "g_per_cm3": 6.04}, "thermal_conductivity": {"method": "Calculated by the harmonic theory of Allen and Feldman, in r²SCAN+rVV10 without spin, by our plane-wave PAW DFT code. That relaxed the cell's atoms again at its volume, to 0.003 eV/Å, and found its force constants by perturbation theory, at 500 eV and Γ. They were interpolated to 4×4×4 wavevectors, with the long-ranged forces of the Born charges. A mode's diffusivity sums its couplings to the others by the heat flux, and we gave that sum's delta function a Gaussian's standard deviation of 1.1 meV, which is four spacings of the lower half of the modes. The modes have Bose–Einstein statistics, and the structure is frozen at every temperature. Anharmonicity, the long free paths of sound waves, any electrons' heat and a film's interfaces are left out.", "known_error": "It usually reads low, and it failed its check on films. For about 55 bulk oxide glasses at room temperature, it gave a median 0.8 of the measured value, and 0.65 to 1.1 for eight in ten. About a quarter of those were measured as diffusivities, which we multiplied by our own heat capacities. For 19 oxide and nitride films the median was 0.8 too, but that range was 0.5 to 1.6, and it predicted the changes between one laboratory's films no better than assuming none. In–Zn and In–Ga–Zn oxides read 0.45 to 0.75, and no oxide of Hf or Zr could be checked. Other temperatures are nearly unchecked, and the cold values can be much lower still, as Si₃N₄'s was at 100 K.", "at_300_k_w_per_m_k": 0.835, "along_x_y_and_z_at_300_k_w_per_m_k": [0.815, 0.832, 0.856], "by_temperature_w_per_m_k": {"100 K": 0.434, "150 K": 0.591, "200 K": 0.702, "250 K": 0.78, "300 K": 0.835, "400 K": 0.903, "500 K": 0.941, "600 K": 0.963}}, "dielectric_response": {"method": "Perturbation theory in r²SCAN+rVV10 by our DFT code, on a shifted 2×2×2 mesh, with the ions' part from the harmonic modes at Γ. One soft mode can dominate that part in a cell.", "known_error": "These weren't themselves checked against measurements. In 356 oxide cells both constants were a median 2% above those of a method in VASP, whose static constant erred by about 25% against measured oxides. That one was 1.6 to 1.8 times too high for five of nine films with much La or Zr, and only 0.4 to 0.6 of the four highest measured constants, those of Nb₂O₅, SrTa₂O₆, LaLuO₃ and a bismuth borate.", "electronic_dielectric_constant": 4.02, "static_dielectric_constant": 13.4, "mean_born_charges_e": {"Ga": 3.18, "Mg": 2.19, "O": -2.03, "Sn": 4.02}}, "notes_on_the_results": {"remarks": ["1 of the 6 melts showed Bragg peaks at first, and ended amorphous only when cooled again, faster."]}, "run_times": ["r²SCAN+rVV10 relaxation, perturbation theory with a field and Allen–Feldman sums in our DFT code (98 atoms): 562 s on 16 vCPUs (AMD EPYC)."]}